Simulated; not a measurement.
{"formula": "C12H13NO3", "space_group": "P2_1", "property": "relaxed structure and formation energy", "method": {"name": "r²SCAN+rVV10", "program": "dft", "known_error": "On molecular and organic crystals with hydrogen in our tests, none with a Hubbard U, it put 14 formation energies 0.1 eV per atom below their measured enthalpies, and made volumes 5% too small, on average. Its competing phases and elements may have used any of our builds. Put on one zero, their energies agreed within 0.13 meV per atom in nine of ten, but about one magnetic run in fifty ended in another state."}, "notes": ["The hull is built from a list of measured and predicted phases of these elements, in the same method. Most of those were relaxed by a learned potential and then loosely by DFT, which in a few left the potential's cell as it was.", "The formation energy leaves out zero-point energy, which matters with so much hydrogen.", "The cohesive energy is relative to free atoms, and not to free molecules.", "An organic compound can lie far above the hull and still keep, since its bonds change only over high barriers.", "The groups are judged by their atoms' distances, and leave out bonds to metals.", "A label such as C1 counts that element's sites, in the structure's order.", "The formation energy is relative to graphite, H₂ molecules, O₂ molecules and N₂ molecules.", "Our list of phases has no other structure of this formula, so none was compared.", "In a crystal of molecules, the gap in r²SCAN+rVV10 was typically 35 to 45% narrower than by G₀W₀ in our tests."], "structure": {"cell": {"a": 7.295, "b": 6.388, "c": 11.036, "beta": 93.79}, "sites": [["C", "2a", 0.0613, 0, 0.4741], ["C", "2a", 0.0836, 0.5179, 0.6332], ["C", "2a", 0.1145, 0.0362, 0.0303], ["C", "2a", 0.1588, 0.1446, 0.2511], ["C", "2a", 0.1624, 0.0543, 0.9108], ["C", "2a", 0.1976, 0.1651, 0.1199], ["C", "2a", 0.2718, 0.7671, 0.2658], ["C", "2a", 0.2838, 0.9869, 0.319], ["C", "2a", 0.2906, 0.2029, 0.88], ["C", "2a", 0.3283, 0.3115, 0.0888], ["C", "2a", 0.3781, 0.9622, 0.544], ["C", "2a", 0.3738, 0.3318, 0.9691], ["H", "2a", 0.0122, 0.923, 0.0538], ["H", "2a", 0.0994, 0.9529, 0.8412], ["H", "2a", 0.1304, 0.7108, 0.259], ["H", "2a", 0.173, 0.2962, 0.2971], ["H", "2a", 0.3251, 0.7639, 0.176], ["H", "2a", 0.3228, 0.2215, 0.7862], ["H", "2a", 0.3747, 0.0974, 0.6042], ["H", "2a", 0.3512, 0.6598, 0.3252], ["H", "2a", 0.3526, 0.8216, 0.5965], ["H", "2a", 0.3945, 0.411, 0.1583], ["H", "2a", 0.4245, 0.0456, 0.3176], ["H", "2a", 0.4725, 0.4498, 0.9461], ["H", "2a", 0.5113, 0.952, 0.5054], ["O", "2a", -0.0112, 0.4929, 0.4218], ["O", "2a", 0.0318, 0.5798, 0.7411], ["O", "2a", 0.2423, 0.475, 0.62], ["N", "2a", 0.2365, 0.9886, 0.446]], "relaxed_in": "r²SCAN+rVV10", "before_relaxation": {"source": "a measured one from the Crystallography Open Database", "space_group": "P2_1", "cell": {"a": 7.383, "b": 6.766, "c": 11.107, "beta": 93.83}, "sites": [["C", "2a", 0.0524, 0, 0.4739], ["C", "2a", 0.0887, 0.5191, 0.634], ["C", "2a", 0.1131, 0.0439, 0.0339], ["C", "2a", 0.1543, 0.1388, 0.2548], ["C", "2a", 0.1619, 0.0648, 0.9156], ["C", "2a", 0.1949, 0.161, 0.1242], ["C", "2a", 0.2715, 0.7827, 0.2701], ["C", "2a", 0.2766, 0.9904, 0.3223], ["C", "2a", 0.2889, 0.2026, 0.8879], ["C", "2a", 0.3231, 0.2987, 0.0948], ["C", "2a", 0.3655, 0.9556, 0.5454], ["C", "2a", 0.3699, 0.3192, 0.9769], ["H", "2a", 0.0258, 0.9516, 0.0522], ["H", "2a", 0.1082, 0.985, 0.8552], ["H", "2a", 0.1487, 0.7352, 0.2646], ["H", "2a", 0.1693, 0.2676, 0.2946], ["H", "2a", 0.3169, 0.7849, 0.1911], ["H", "2a", 0.3201, 0.2169, 0.8086], ["H", "2a", 0.346, 0.043, 0.6114], ["H", "2a", 0.3456, 0.6969, 0.3215], ["H", "2a", 0.36, 0.8211, 0.5724], ["H", "2a", 0.3784, 0.3783, 0.1548], ["H", "2a", 0.4016, 0.0388, 0.322], ["H", "2a", 0.4563, 0.4122, 0.958], ["H", "2a", 0.4828, 0.9809, 0.5161], ["O", "2a", 0.0014, 0.492, 0.4246], ["O", "2a", 0.0339, 0.5764, 0.7406], ["O", "2a", 0.2445, 0.4805, 0.6229], ["N", "2a", 0.2253, 0.9888, 0.4483]]}}, "values": {"formation_energy_eV_per_atom": -0.242, "energy_above_hull_meV_per_atom": 186, "cohesive_energy_eV_per_atom": 4.94, "band_gap_eV": 3.41, "gap_is_direct": false, "least_direct_gap_eV": 3.43, "density_g_per_cm3": 1.42, "volume_Å3_per_atom": 8.85, "magnetic_order": "none", "covalent_groups_of_non_metals_per_formula_unit": {"C12H13NO3": 1}, "dimensions_of_bonding": 0, "is_polar": true, "nearest_neighbours_Å": {"C–H": 1.08, "C–O": 1.21, "C–N": 1.34, "C–C": 1.39}, "neighbours": {"C1": "1 O at 1.23 Å, 1 N at 1.34 Å (O–C–N 124°) and 1 C at 1.54 Å", "C2": "2 O at 1.21 and 1.33 Å (120° apart) and 1 C at 1.54 Å", "C3, C5, C9, C10 and C12": "1 H at 1.08 Å and 2 C at 1.39 Å (C–C–C 120°)", "C4": "1 H at 1.09 Å, 1 O at 1.46 Å and 2 C at 1.50 and 1.52 Å", "C6": "3 C (2 at 1.39 and 1 at 1.50 Å)", "C7": "3 H at 1.09 Å and 1 C at 1.52 Å", "C8": "1 H at 1.09 Å, 1 N at 1.47 Å and 2 C at 1.52 Å", "C11": "3 H at 1.09 Å and 1 N at 1.46 Å", "H1, H2, H3, H4, H5, H6, H7, H8, H9, H10, H11, H12 and H13": "1 C at 1.08 to 1.09 Å", "O1 and O3": "1 C at 1.21 to 1.23 Å", "O2": "2 C at 1.33 and 1.46 Å (118° apart)", "N": "3 C (1 at 1.34, 1 at 1.46 and 1 at 1.47 Å)"}, "lowest_mixture_of_other_formulas": [{"formula": "C", "share_of_atoms": 0.379}, {"formula": "NH3·H2O", "space_group": "Pbca", "share_of_atoms": 0.241, "formation_energy_eV_per_atom": -0.675}, {"formula": "H2O", "space_group": "R-3", "share_of_atoms": 0.207, "formation_energy_eV_per_atom": -1.067, "structure_is_from": "the Materials Project"}, {"formula": "CH4", "space_group": "I-43m", "share_of_atoms": 0.172, "formation_energy_eV_per_atom": -0.258, "structure_is_from": "the Materials Project"}], "energy_above_that_mixture_meV_per_atom": 186}, "measured": ["Measured at an unlisted temperature: a = 7.383 Å, b = 6.766 Å, c = 11.107 Å and β = 93.83° (Acta Crystallographica E, 2005; COD 2206231). The relaxed volume is 7.3% smaller. In the measured cell, the relaxed fractional coordinates put every atom but H within 0.13 Å of its measured place, and every H within 0.44 Å. A measured place of H is often rough, above all where it was found with X-rays, which hardly see H and put it too near the atom that it is bonded to."], "notes_on_the_results": {"notes": ["DFT reaches this structure both by itself and after a learned potential has taken the relaxation's first steps. No distortion of lower symmetry was looked for, except any that an order of spins or orbitals brings, so the crystal may be unstable against one.", "Its volume ends 7% smaller than in the measured structure from which it began. The calculation leaves out thermal and zero-point expansion.", "The strongest bonds, judged by their lengths, form separate C₁₂H₁₃O₃N groups, and the shortest contact between those is H–H at 2.13 Å. Between atoms other than H it is C–O at 3.13 Å.", "No moments survive from a start with parallel spins.", "The band gap is indirect, from Γ to the zone-boundary point k = (0.5, 0, 0). The least direct gap lies at the zone-boundary point k = (0.5, 0, −0.5). Here k is in the reciprocal axes of the conventional cell."]}, "run_times": {"relaxation_and_ground_state": ["The learned potential PET-MAD, first guess at the structure, which DFT may not use (58 atoms): 29 s on 4 vCPUs (Intel Xeon).", "r²SCAN+rVV10 single point, 2 runs (58 atoms, 18 k-points, spin-polarised): 12 to 15 s each on 16 vCPUs (AMD EPYC).", "r²SCAN+rVV10 relaxation, 5 runs (58 atoms): from 10 s (18 k-points, 2 steps) to 37 s (18 k-points, 15 steps) on 16 vCPUs (AMD EPYC), summing to 2.0 min.", "r²SCAN+rVV10 single point with band energies, 3 runs (58 atoms, 18 k-points): from 9 s (bands at 10 k-points) to 21 s (bands at 73 k-points) on 16 vCPUs, summing to 50 s.", "Together these used 55 vCPU-minutes."]}}